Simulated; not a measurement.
{"formula": "K3LaO3", "space_group": "Imma", "property": "effective masses", "method": {"name": "r²SCAN without spin–orbit coupling or phonons, as the bare bands' conductivity masses, averaged over each edge's carriers at 300 K", "program": "The DFT code and BoltzTraP2 26.3.1", "known_error": "We have no test on bands as narrow as its holes', whose masses depend strongly on the functional, and whose real carriers often hop as small polarons, while in our tests the electrons' masses of 12 semiconductors were 8% off HSE06's."}, "notes": ["A carrier's mass is the harmonic mean over directions.", "The distance to the next band is the least at one k-point, among the states within 0.1 eV of the edge.", "Values are capped at 50 mₑ. A heavier mass is only rough, and the interpolation's noise can make it far too light.", "Coordinates of k are in the reciprocal axes of the conventional cell.", "The remaining notes are on the crystal's structure and ground state.", "The gap in r²SCAN is typically 20 to 30% too narrow, by our tests."], "caution": "Some of these results are doubtful; see the notes after them.", "structure": {"cell": {"a": 7.274, "b": 7.638, "c": 11.142}, "sites": [["K", "4e", 0, 0.25, 0.2219], ["K", "8f", 0.2411, 0, 0], ["La", "4e", 0, 0.25, 0.7816], ["O", "4e", 0, 0.25, 0.9822], ["O", "8g", 0.25, 0.5421, 0.25]], "relaxed_in": "r²SCAN", "starting_structure": "a calculated one from the Alexandria database"}, "values": {"electron_mass_mₑ": 0.63, "electron_masses_by_direction_mₑ": {"along c": 0.53, "along a": 0.69, "along b": 0.69}, "electron_density_of_states_mass_mₑ": 0.61, "effective_density_of_conduction_states_at_300_K_per_cm3": 1.2e+19, "conduction_bottom_at": "Γ", "distance_to_the_next_conduction_band_eV": 1.53, "hole_mass_mₑ": 4.5, "hole_masses_by_direction_mₑ": {"along a": 2.2, "along b": 5.2, "along c": "over 50"}, "hole_density_of_states_mass_mₑ": 10, "effective_density_of_valence_states_at_300_K_per_cm3": 8e+20, "valence_top_at": "zone-boundary point k = (0, 0, 1)", "distance_to_the_next_valence_band_eV": 0.0}, "ground_state": {"method": "r²SCAN", "program": "dft", "energy_above_hull_meV_per_atom": 48, "magnetic_order": "none"}, "notes_on_the_results": {"notes": ["Holes, whose edge lies at the zone-boundary point k = (0, 0, 1): 2.17 mₑ along a, 5.21 along b and 110 along c, with a harmonic mean of 4.53. Their density-of-states mass, with all bands and valleys, is 10.0 mₑ. At the edge's own wavevector, the next band lies 0.02 eV lower. Among the states within 0.1 eV of the edge, that vertical distance falls to zero.", "HSE06 puts the valence top at Γ, so the holes' masses may differ from these."]}, "run_times": {"this_property": ["r²SCAN single point with band energies (14 atoms, 32 k-points, bands at 38 k-points): 14 s on 4 vCPUs (Intel Xeon).", "r²SCAN single point with band energies, 5 runs (14 atoms, 32 k-points): from 10 s (bands at 261 k-points) to 41 s (bands at 320 k-points) on 16 vCPUs (Intel Xeon), summing to 1.8 min.", "BoltzTraP2, band interpolation and Boltzmann transport (14 atoms, 7 bands, 629 irreducible k-points): 27 s on 4 vCPUs (Intel Xeon).", "Together these used 32 vCPU-minutes."]}}